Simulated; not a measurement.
{"formula": "BaBi", "space_group": "C2/m", "property": "plasma frequency and Fermi velocity", "method": {"name": "r²SCAN+rVV10", "program": "The DFT code and BoltzTraP2 26.3.1", "known_error": "In our tests on 28 metals, its plasma frequencies missed the measured ones by 13% in the median and were mostly too high, most of all in the magnets Fe and FeSn, at 1.7 and 2.6 times the measured."}, "notes": ["BoltzTraP2 interpolated the bands from 1012 irreducible k-points. The sums over the Fermi surface are at 300 K, without spin–orbit coupling. The plasma frequency is Drude's, unscreened. All electrons are taken to have one mean free path λ, which isn't calculated. Correlations that make electrons heavier are left out."], "caution": "Some of these results are doubtful; see the notes after them.", "structure": {"cell": {"a": 12.859, "b": 4.904, "c": 5.376, "beta": 101.19}, "sites": [["Ba", "4i", 0.1233, 0, 0.2444], ["Bi", "4i", 0.402, 0, 0.288]], "relaxed_in": "r²SCAN+rVV10", "starting_structure": "a calculated one from the Alexandria database"}, "values": {"plasma_frequency_eV": 1.23, "rms_fermi_velocity_1e5_m_per_s": 3.65, "resistivity_times_mean_free_path_1e-16_ohm_m2": 131, "lowest_plasma_frequency_eV": 0.78, "highest_plasma_frequency_eV": 1.5, "resistivity_times_mean_free_path_along_best_axis_1e-16_ohm_m2": 97.5, "resistivity_times_mean_free_path_along_worst_axis_1e-16_ohm_m2": 317}, "ground_state": {"method": "r²SCAN+rVV10", "program": "dft", "energy_above_hull_meV_per_atom": 59, "magnetic_order": "none"}, "notes_on_the_results": {"notes": ["The plasma frequency is 1.50 eV along b, 1.30 at 32° from [101] and 0.78 at 14° from [10−1], with a root mean square of 1.23. On their own k-mesh, these sums have 0.18 states per eV and atom at the Fermi level.", "The resistivity times λ is 97.5 × 10⁻¹⁶ Ω m² at 28° from [101], 106 along b and 317 at 17° from [10−1], with a harmonic mean of 131.", "In this method it has few carriers, whose number rests on a slight overlap of the bands, so these figures are only rough.", "The remaining notes are on the crystal's structure and ground state.", "Another structure of this formula, one from Alexandria in space group P6_3/mmc, lies 29 meV per atom below the crystal.", "Spin–orbit coupling takes the ground state's density of states at the Fermi level from 0.18 to 0.22 per eV per atom."]}, "run_times": {"this_property": ["r²SCAN+rVV10 single point with band energies, 5 runs (4 atoms, 288 k-points): from 6 s (bands at 138 k-points) to 19 s (bands at 1,012 k-points) on 16 vCPUs, summing to 49 s.", "BoltzTraP2, band interpolation and Boltzmann transport, 3 runs (4 atoms, 2 bands): from 3 s (138 irreducible k-points) to 7 s (1,012 irreducible k-points) on 4 vCPUs (AMD EPYC), summing to 14 s.", "Together these used 14 vCPU-minutes."]}}